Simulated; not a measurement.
{"material": "amorphous SiO₂/largely crystalline HfO₂ with an oxide layer of 75% Tc and 25% Nb", "family": "dipole layers between amorphous silica and largely crystalline hafnia", "design": {"dopant": "Nb", "codopant": "Tc", "share": 75}, "added_cations_1e14_per_cm2": {"Nb": 1.81, "Tc": 5.44}, "method": "Learned potentials made this structure. NEP89 quenched the two films, and PET-MAD relaxed them, and then, with every mass set to 25 u, melted the middle of the stack at 5000 K, held it at 3200 K for 4.5 ps, cooled it to 1400 K in 9 ps and then to 100 K, and relaxed it. r²SCAN at 500 eV (PAW, Γ point, dipole correction) then relaxed it for up to 12 steps, towards 0.12 eV/Å. Atoms tagged 0 stayed where the potentials put them, and those tagged 2 moved as one body. The undoped stacks' and crystalline oxides' values were calculated beforehand in the DFT code, with the same PAW files. A threshold shift is the vacuum step of a blank, which is the same stack with a layer of HfO₂, less this stack's. In trials with Tc alone, no chain of bonds joined the silica to the hafnia in 8 of 11 cells. The shift of such a cell is that of two separate faces with the oxide between them, and not of a bonded gate stack.", "check_against_measurements": "This method missed its check: for six elements, differences between mean shifts were 0.32 V off, where 0.25 was allowed and predicting no change gives 0.44. That supports a large change's direction, and not its size. The other quantities are unchecked. No measured shift was compared for Nb. No measured shift was compared for Tc.", "limits": "There is no silicon channel, gate metal or fixed charge, and the layer was put at the interface by hand. The potentials have no explicit long-range electrostatics. PET-MAD's energies favour large dipoles more than r²SCAN's do, so it probably exaggerates differences between layers. The slab's free faces can set its gap. The melt's height is fixed by an assumed volume for each oxide, which the added thickness mostly repeats.", "note": "This is one small glass. Its step scatters from glass to glass by 0.6 to 1.2 V, depending on the layer, so only the mean of many is a prediction. A state's shares are as the DFT code divides it among the atoms, and another division would give other shares.", "zero_of_the_shifts": "The blank only adds HfO₂ to HfO₂, which should shift nothing, yet its vacuum step lies 0.26 ± 0.05 V from that of the stack with no layer, for an unknown cause. So the zero of these shifts is unsure by about that much, and those from the blank were mostly more negative than the measured ones.", "left_out_of_the_mean_because": "the gap was under 0.2 eV", "r2SCAN": {"vacuum_step_hafnia_less_silica_eV": -1.214, "slab_gap_eV": 0.046, "highest_filled_state_shares": {"Si": 0.0, "O": 0.44, "Hf": 0.04, "Tc": 0.52, "Nb": 0.01}, "lowest_empty_state_shares": {"Si": 0.01, "O": 0.47, "Hf": 0.02, "Tc": 0.5, "Nb": 0.0}, "threshold_shift_V": -0.294, "largest_force_left_eV_per_angstrom": 0.723, "dopants": {"Nb": {"effective_coordination_number": 4.23, "oxygen_bond_angstrom": 1.898, "share_of_its_oxygens_on_Si": 0.0, "share_of_its_oxygens_on_Hf": 0.89}, "Tc": {"effective_coordination_number": 4.15, "oxygen_bond_angstrom": 1.774, "share_of_its_oxygens_on_Si": 0.04, "share_of_its_oxygens_on_Hf": 0.67}}, "Si_O_Si_bridges": 47, "oxygens_on_one_Si": 2, "O_O_bonds": 1}, "structure_from_the_learned_potentials": {"cell_angstrom": [10.5, 10.5, 32.0], "elements": "Si O O O O O O Si O Si O O Si O Si Si O O O O O O O Si O Si Si Si O Si O O Si O Si O O O Si Si O O O O O O Si Si O O O O O O Si Si O O O O O Si Si O O O O Si O Si O Si O Hf Hf O Hf Hf Hf O O Hf Hf O O Hf Hf O Hf O O O O O O O Hf O Hf Hf O O O Hf O O O O O O Hf O O Hf O O O Hf O O O Hf O O O Hf O Hf O O O O O O O Hf Hf O Hf Hf O O O O O O Tc O Tc O O Tc O Nb O O O O O O Tc Tc O O O O O O O O O Nb O Tc O O O O", "tags": "0001010101010001011001101010100111000001011010011110001100101100101111101222212122212212112121222111122122112211111112222221122111212121122121111111111111111111111111111111111111", "positions_angstrom": [[4.192, 7.309, 6.388], [10.113, 2.678, 7.064], [5.676, 0.878, 5.266], [4.348, 4.47, 12.265], [7.445, 2.252, 6.772], [4.32, 7.212, 12.384], [2.158, 2.069, 6.543], [5.541, 8.216, 11.926], [2.629, 6.923, 6.161], [1.143, 2.275, 12.51], [1.363, 6.406, 8.489], [2.53, 6.03, 10.908], [7.486, 5.762, 8.723], [6.693, 7.176, 8.61], [5.198, 10.013, 6.085], [8.404, 0.306, 9.873], [8.448, 8.192, 6.522], [7.664, 5.444, 10.296], [8.907, 7.725, 10.926], [10.499, 6.681, 6.121], [5.989, 3.708, 5.399], [3.677, 2.742, 10.537], [0.88, 8.11, 10.612], [3.377, 1.341, 7.339], [9.932, 9.215, 12.822], [1.363, 6.176, 6.861], [9.459, 0.137, 13.541], [5.959, 2.256, 6.149], [5.755, 9.681, 12.612], [1.162, 3.162, 7.225], [6.44, 9.789, 7.107], [1.968, 6.415, 15.814], [1.23, 6.566, 10.11], [9.737, 10.335, 10.669], [8.837, 1.728, 7.369], [5.156, 6.067, 6.029], [8.263, 9.516, 8.925], [6.666, 4.734, 7.769], [5.213, 7.354, 9.226], [10.435, 5.21, 12.345], [4.788, 8.552, 5.482], [5.41, 1.859, 12.44], [4.89, 5.991, 10.071], [4.737, 2.256, 7.249], [7.067, 0.578, 10.742], [1.644, 3.34, 8.78], [6.424, 5.077, 6.175], [6.52, 0.612, 12.274], [7.936, 0.681, 13.122], [2.739, 2.392, 12.959], [0.128, 5.554, 10.763], [8.926, 6.031, 8.039], [8.643, 1.626, 8.977], [3.774, 10.405, 6.755], [4.095, 2.835, 12.107], [8.057, 6.478, 11.504], [4.245, 7.67, 7.986], [7.83, 5.786, 5.674], [5.268, 8.535, 10.34], [1.404, 4.589, 6.538], [2.275, 9.57, 20.747], [10.04, 8.832, 11.239], [8.938, 6.659, 6.529], [8.978, 0.225, 6.757], [0.16, 1.226, 13.259], [2.813, 1.052, 8.836], [8.866, 5.567, 12.595], [2.318, 2.258, 9.798], [1.226, 1.879, 10.928], [4.031, 5.87, 11.465], [6.773, 3.533, 16.84], [8.029, 9.513, 7.315], [4.276, 7.919, 16.68], [9.548, 1.486, 26.307], [4.3, 9.32, 25.206], [0.801, 7.88, 26.73], [6.048, 1.484, 26.307], [9.214, 8.95, 16.532], [9.548, 6.736, 26.306], [6.551, 4.959, 21.142], [2.55, 8.203, 24.913], [7.797, 9.322, 25.209], [2.549, 6.732, 26.303], [4.267, 9.563, 23.03], [0.795, 5.44, 26.673], [0.799, 4.069, 25.204], [0.768, 8.131, 21.426], [7.794, 5.442, 26.679], [2.579, 0.336, 22.625], [0.779, 6.227, 13.34], [7.8, 2.634, 26.733], [0.687, 6.707, 22.845], [6.049, 2.955, 24.918], [0.94, 3.279, 19.308], [7.8, 7.884, 26.734], [4.298, 7.881, 26.732], [7.797, 4.072, 25.207], [3.596, 7.439, 19.236], [7.86, 3.018, 21.486], [6.01, 0.426, 22.44], [9.858, 9.674, 20.819], [2.549, 2.952, 24.912], [4.296, 2.631, 26.732], [4.216, 8.483, 20.782], [7.794, 0.193, 26.682], [9.537, 0.233, 24.722], [2.0, 3.362, 16.447], [5.949, 5.992, 17.656], [0.801, 2.631, 26.731], [2.544, 0.228, 24.721], [2.511, 5.557, 22.634], [4.047, 1.724, 22.69], [5.196, 3.722, 19.174], [4.068, 2.521, 20.762], [2.753, 7.318, 21.735], [10.229, 2.323, 17.186], [8.761, 7.828, 18.316], [0.799, 9.319, 25.205], [9.547, 8.207, 24.918], [6.044, 0.232, 24.722], [0.795, 0.19, 26.674], [4.298, 4.07, 25.205], [2.545, 5.478, 24.72], [9.576, 4.27, 21.156], [7.733, 9.651, 23.062], [6.049, 6.733, 26.306], [6.043, 5.481, 24.72], [2.13, 7.195, 17.926], [0.776, 9.48, 23.032], [2.369, 5.201, 18.19], [4.299, 0.19, 26.677], [7.802, 4.278, 23.115], [6.05, 8.206, 24.918], [5.434, 7.246, 21.868], [9.536, 5.482, 24.721], [9.48, 5.649, 22.645], [9.436, 0.295, 22.667], [9.548, 2.957, 24.918], [2.549, 1.483, 26.305], [0.773, 2.984, 21.41], [4.298, 5.439, 26.676], [1.644, 8.681, 14.268], [7.054, 8.307, 16.397], [9.429, 6.964, 21.035], [2.695, 4.011, 21.277], [0.073, 5.714, 17.742], [6.769, 3.969, 18.44], [9.599, 7.382, 15.08], [0.858, 7.329, 14.832], [5.981, 2.313, 21.336], [2.741, 9.512, 18.141], [2.334, 0.3, 19.2], [9.364, 10.27, 15.101], [8.868, 0.315, 19.646], [0.65, 8.354, 16.744], [3.435, 1.601, 18.791], [6.8, 7.215, 12.19], [0.413, 3.722, 12.692], [7.646, 6.763, 23.062], [7.357, 0.132, 20.57], [5.789, 7.69, 17.448], [1.058, 3.98, 17.681], [2.246, 1.495, 20.888], [8.676, 10.386, 17.874], [0.836, 7.435, 19.476], [0.8, 4.273, 23.044], [7.862, 1.618, 22.875], [7.662, 2.678, 19.27], [0.709, 0.589, 18.833], [8.017, 5.228, 18.927], [9.85, 3.59, 16.976], [9.515, 6.462, 19.139], [4.697, 10.494, 20.752], [6.218, 5.82, 22.604], [0.721, 1.524, 22.821], [9.518, 1.752, 20.902], [5.897, 8.513, 18.962], [4.486, 4.996, 23.012]]}, "structure_after_r2SCAN": {"cell_angstrom": [10.5, 10.5, 32.0], "elements": "Si O O O O O O Si O Si O O Si O Si Si O O O O O O O Si O Si Si Si O Si O O Si O Si O O O Si Si O O O O O O Si Si O O O O O O Si Si O O O O O Si Si O O O O Si O Si O Si O Hf Hf O Hf Hf Hf O O Hf Hf O O Hf Hf O Hf O O O O O O O Hf O Hf Hf O O O Hf O O O O O O Hf O O Hf O O O Hf O O O Hf O O O Hf O Hf O O O O O O O Hf Hf O Hf Hf O O O O O O Tc O Tc O O Tc O Nb O O O O O O Tc Tc O O O O O O O O O Nb O Tc O O O O", "tags": "0001010101010001011001101010100111000001011010011110001100101100101111101222212122212212112121222111122122112211111112222221122111212121122121111111111111111111111111111111111111", "positions_angstrom": [[4.192, 7.309, 6.388], [10.113, 2.678, 7.064], [5.676, 0.878, 5.266], [4.353, 4.463, 12.259], [7.445, 2.252, 6.772], [4.356, 7.197, 12.388], [2.158, 2.069, 6.543], [5.561, 8.213, 11.921], [2.629, 6.923, 6.161], [1.146, 2.263, 12.503], [1.363, 6.406, 8.489], [2.556, 6.041, 10.9], [7.486, 5.762, 8.723], [6.693, 7.176, 8.61], [5.198, 10.013, 6.085], [8.417, 0.305, 9.869], [8.448, 8.192, 6.522], [7.682, 5.441, 10.295], [8.933, 7.723, 10.876], [10.499, 6.681, 6.121], [5.989, 3.708, 5.399], [3.677, 2.744, 10.536], [0.906, 8.112, 10.6], [3.377, 1.341, 7.339], [9.928, 9.208, 12.78], [1.363, 6.176, 6.861], [9.474, 0.116, 13.53], [5.959, 2.256, 6.149], [5.773, 9.675, 12.61], [1.162, 3.162, 7.225], [6.44, 9.789, 7.107], [2.21, 6.446, 15.748], [1.252, 6.567, 10.109], [9.768, 10.338, 10.631], [8.837, 1.728, 7.369], [5.156, 6.067, 6.029], [8.263, 9.516, 8.925], [6.666, 4.734, 7.769], [5.213, 7.354, 9.226], [10.471, 5.207, 12.348], [4.788, 8.552, 5.482], [5.416, 1.85, 12.426], [4.906, 5.987, 10.068], [4.737, 2.256, 7.249], [7.093, 0.565, 10.756], [1.644, 3.34, 8.78], [6.424, 5.077, 6.175], [6.535, 0.607, 12.281], [7.948, 0.667, 13.133], [2.742, 2.388, 12.949], [0.162, 5.55, 10.766], [8.926, 6.031, 8.039], [8.643, 1.626, 8.977], [3.774, 10.405, 6.755], [4.1, 2.829, 12.103], [8.092, 6.486, 11.489], [4.245, 7.67, 7.986], [7.83, 5.786, 5.674], [5.263, 8.534, 10.34], [1.404, 4.589, 6.538], [2.779, 9.292, 20.742], [10.058, 8.834, 11.202], [8.938, 6.659, 6.529], [8.978, 0.225, 6.757], [0.172, 1.205, 13.245], [2.813, 1.052, 8.836], [8.912, 5.606, 12.596], [2.321, 2.258, 9.796], [1.234, 1.871, 10.922], [4.051, 5.866, 11.463], [6.934, 3.375, 16.88], [8.029, 9.513, 7.315], [4.631, 8.022, 16.554], [9.889, 1.184, 26.316], [4.641, 9.017, 25.215], [1.142, 7.578, 26.739], [6.39, 1.182, 26.316], [9.373, 8.911, 16.529], [9.889, 6.433, 26.315], [6.856, 4.599, 21.163], [2.891, 7.9, 24.922], [8.139, 9.02, 25.218], [2.89, 6.43, 26.312], [4.541, 9.286, 23.079], [1.136, 5.137, 26.682], [1.14, 3.766, 25.213], [1.168, 7.822, 21.467], [8.135, 5.14, 26.688], [2.893, 0.041, 22.648], [0.88, 6.168, 13.339], [8.141, 2.332, 26.742], [1.039, 6.404, 22.877], [6.39, 2.652, 24.927], [1.287, 3.116, 19.307], [8.141, 7.581, 26.743], [4.639, 7.578, 26.741], [8.138, 3.77, 25.216], [3.963, 7.152, 19.007], [8.156, 2.725, 21.422], [6.337, 0.088, 22.404], [10.364, 9.389, 20.9], [2.89, 2.65, 24.921], [4.638, 2.329, 26.741], [4.628, 8.038, 20.69], [8.135, -0.109, 26.691], [9.878, -0.069, 24.731], [1.828, 3.182, 16.341], [5.938, 5.725, 17.438], [1.142, 2.328, 26.74], [2.885, -0.074, 24.73], [2.86, 5.234, 22.646], [4.446, 1.359, 22.579], [5.391, 3.673, 19.201], [4.384, 2.348, 20.736], [3.075, 6.928, 21.616], [10.233, 2.244, 17.421], [9.228, 8.109, 18.592], [1.14, 9.016, 25.214], [9.888, 7.905, 24.927], [6.385, -0.07, 24.731], [1.136, -0.112, 26.683], [4.64, 3.768, 25.214], [2.886, 5.176, 24.729], [9.881, 3.987, 21.161], [8.109, 9.328, 23.074], [6.39, 6.43, 26.315], [6.384, 5.179, 24.729], [2.339, 7.03, 17.857], [1.2, 9.164, 23.059], [2.573, 5.023, 18.048], [4.64, -0.113, 26.686], [8.147, 3.943, 23.122], [6.391, 7.903, 24.927], [5.68, 6.817, 21.915], [9.877, 5.18, 24.73], [9.818, 5.344, 22.655], [9.744, -0.006, 22.64], [9.889, 2.654, 24.927], [2.89, 1.181, 26.314], [1.068, 2.693, 21.385], [4.639, 5.136, 26.685], [1.699, 8.674, 14.167], [7.393, 7.996, 16.531], [9.792, 6.697, 21.061], [2.984, 3.753, 21.264], [0.238, 5.658, 17.725], [6.939, 3.993, 18.416], [9.75, 7.361, 15.04], [1.003, 7.314, 14.812], [6.304, 1.941, 21.178], [2.932, 9.243, 18.104], [2.656, 0.027, 19.225], [9.417, 10.209, 15.076], [9.384, -0.06, 19.57], [0.813, 8.271, 16.688], [3.921, 1.249, 18.897], [6.836, 7.232, 12.169], [0.402, 3.702, 12.676], [8.003, 6.419, 23.076], [7.885, -0.118, 20.492], [5.98, 7.454, 17.441], [1.168, 3.872, 17.707], [2.583, 1.239, 20.888], [8.961, 10.462, 17.756], [1.161, 7.23, 19.477], [1.13, 3.969, 23.047], [8.197, 1.316, 22.808], [7.919, 2.82, 19.264], [1.036, 0.426, 18.821], [8.082, 5.432, 18.839], [9.845, 3.523, 17.323], [9.74, 6.466, 19.15], [5.43, 9.823, 20.808], [6.57, 5.451, 22.651], [1.024, 1.228, 22.797], [9.848, 1.486, 20.787], [6.272, 8.063, 19.033], [4.801, 4.518, 23.054]]}, "run_times": ["melt and quench of 2 cells with the learned potential PET-MAD, 64 runs (178 atoms): 2,289 to 5,426 s each on 4 vCPUs (AMD EPYC, Intel Xeon).", "r²SCAN relaxation, 127 runs (178 atoms): 216 to 880 s each on 16 vCPUs (AMD EPYC, Intel Xeon).", "HSE06 single point, 4 runs (178 atoms): 954 to 1,669 s each on 16 vCPUs (AMD EPYC, Intel Xeon)."]}